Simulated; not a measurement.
{"formula": "InSiTe", "space_group": "R-3m", "property": "point defect", "of": {"defect": "O on Te's site"}, "method": {"name": "r²SCAN+rVV10 supercell at one k-point, searched from several starting structures in PBEsol, corrected for its size, and set against HSE06's band edges", "program": "VASP 6.6.1, with our DFT code for the band edges and the permittivity, and pydefect 0.10.1 for the correction"}, "notes": ["Charges from +2 to −2 were calculated, in a supercell of 48 atoms whose images lie 10.9 Å apart. There, at one mean-value k-point, away from Γ, VASP relaxed 17 defect structures with PBEsol, and then, with r²SCAN+rVV10, the best at each charge that the defect held. A relaxation stops, often at its first step in the second functional, once it is predicted to gain under 4 meV more in the first or 8 meV in the second, and that gain is counted. One that runs out of steps may have up to 50 meV left. The size correction (after Kumagai and Oba) uses a static permittivity of 9.0 to 12.2 by axis.", "An electron that might trap itself beside it wasn't sought. Only the nearest neighbours are listed, so longer bonds may be left out.", "The remaining notes are on the crystal's structure and ground state.", "Without spin–orbit coupling, a narrow gap in r²SCAN+rVV10 of a compound of Sb, Te, Hg or Tl can be too wide as well as too narrow.", "With spin–orbit coupling a gap in r²SCAN+rVV10 is usually too narrow, so it needn't be nearer the real one than the gap without."], "caution": "Some of these results are doubtful; see the notes after them.", "values": {"host_band_gap_eV": 0.9, "stable_charges": [0], "transition_levels": [], "formation_energy_with_fermi_level_at_valence_band_top_eV": {"0": 1.78}, "formation_energy_with_fermi_level_in_mid_gap_eV": 1.78, "growth_for_these_energies": {"favours_the_defect": "most", "chemical_potentials_from_elements_at_0_K_eV": {"O": -4.58, "Te": -0.87}, "in_equilibrium_with": ["the phases into which the crystal would decompose, in its place", "elemental Si", "solid InTe (structure by analogy)", "solid In₄Te₃ from the Materials Project", "solid SiO₂ from the Materials Project"]}}, "structure": {"cell": {"a": 4.104, "c": 36.788}, "sites": [["In", "6c", 0, 0, 0.2463], ["Si", "6c", 0, 0, 0.1761], ["Te", "6c", 0, 0, 0.3799]], "relaxed_in": "r²SCAN+rVV10", "starting_structure": "a guess, made by putting other elements into a structure that a learned potential had relaxed, and scaling its cell"}, "ground_state": {"method": "r²SCAN+rVV10", "program": "our DFT code", "energy_above_hull_meV_per_atom": 100, "magnetic_order": "none"}, "notes_on_the_results": {"notes": ["Aligned by the mean electrostatic potential, HSE06's valence-band top lies 0.18 eV below r²SCAN+rVV10's, and its conduction-band bottom 0.12 eV above r²SCAN+rVV10's, whose gap is 0.60 eV with the supercell's settings. These values leave out spin–orbit coupling, which narrows the ground state's gap by 0.11 eV. Unless it is said below, a deep level stays put while those edges move, so its depth changes by that edge's shift.", "The defect is neutral at every Fermi level, with no level in the gap.", "At a charge of 0, it has 3 In at 2.15 Å, where Te had 3 In at 2.80 Å, and lies 1.1 Å off the site.", "These energies put the crystal 100 meV per atom above its competing phases of other formulas, so it is taken as level with them, which narrows the chemical potentials' range or fixes them.", "These numbers aren't settled, and are only for information. With the Fermi level at the valence-band top, the formation energy came out at 5.71 eV at a charge of +2.", "With the Fermi level at the valence-band top, the formation energy is 5.45 eV at a charge of +1. By these runs that charge is never stable, and in a larger cell the defect may not keep it.", "O₂ is taken as no richer than at 1000 K and 1 bar, and all else is at 0 K. No growth is in equilibrium with so unstable a crystal. Its own atoms' chemical potentials are on average 0.10 eV higher than those that are used, and one element's may be many times that, which would shift the formation energies, but not the levels.", "The remaining notes are on the crystal's structure and ground state.", "The crystal's relaxation moved far from the starting structure."], "on_the_method": {"known_error": "This sort of defect wasn't checked systematically, but donors' levels deeper than 0.1 eV were 0.4 eV from measured ones on average, and anion vacancies' 0.6 eV; formation energies were 0.5 eV off for Schottky and Frenkel pairs, nearly all in halides, and a like calculation of neutral oxygen vacancies was 0.8 eV off."}}, "run_times": {"this_property": ["Our DFT code, r²SCAN single point, 2 runs (6 atoms): 5 s (256 k-points) and 7 s (64 k-points) on 4 vCPUs (AMD EPYC).", "Our DFT code, r²SCAN single point with band energies, 2 runs (6 atoms, 128 k-points): 5 s (bands at 3 k-points) and 8 s (bands at 89 k-points) on 4 vCPUs (AMD EPYC).", "Our DFT code, HSE06 single point with band energies (6 atoms, 100 k-points, bands at 1 k-point): 41 s on 16 vCPUs (AMD EPYC).", "Our DFT code, r²SCAN single point with band energies (6 atoms, 98 k-points, bands at 4 k-points): 6 s on 4 vCPUs (AMD EPYC).", "Our DFT code, r²SCAN DFPT Γ-point phonons, permittivity and Born charges with their ground state (6 atoms, 256 k-points, further k-points of its own for the field's response): 70 s on 16 vCPUs (AMD EPYC).", "pydefect, finite-size charge corrections, 15 runs: 2 to 4 s each on 4 vCPUs, summing to 41 s.", "Its runs, timed or not, include those on the perfect crystal, and any on an element, but not those behind its hull of competing phases."]}}